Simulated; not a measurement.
{"formula": "MgSeO3", "space_group": "Pnma", "property": "doping limits", "method": {"name": "r²SCAN supercells of the charged native defects, at one k-point, corrected for their size, and set against HSE06's band edges", "program": "VASP 6.6.1, with our DFT code for the band edges and the permittivity, and pydefect 0.10.1 for the correction", "known_error": "Where two crystals' limits differed by 0.75 eV or more, the one with the lower value had reached the higher measured carrier density in 26 of 26 p-type pairs, mostly against three oxides, and 36 of 47 n-type ones, and in wide gaps the limits can be too hopeful by 0.7 eV or more."}, "notes": ["The limits are from vacancies of Mg, Se and O; the vacancy of a whole SeO₃ ion; interstitial Mg, Se and O; the antisites O on Mg, O on Se, Mg on O, Se on O, Se on Mg and Mg on Se. Net charges are in brackets, with any spin. With its electrons paired, each is taken at its usual charges, or, if it has none, at growing charges of both signs, up to one that is too great for it, and beyond 4 only as far as its ions' full charges lead. Unpaired electrons are tried where one of those states has a level for them. A listed state needn't be the defect's stable one anywhere in the gap, and at a high charge may include carriers that the host traps beside it. No molecular ion was calculated as an interstitial. The supercell has 80 atoms, and its images lie 10.0 Å apart. There, at one mean-value k-point, away from Γ, VASP relaxed 110 defect structures with PBEsol, and then, with r²SCAN, each defect's best at each charge that it held. A relaxation stops, often at its first step in the second functional, once it is predicted to gain under 4 meV more in the first or 8 meV in the second, and that gain is counted. One that runs out of steps may have up to 50 meV left. The size correction (after Kumagai and Oba) uses a static permittivity of 7.2 to 10.6 by axis.", "A limit is the Fermi level at which the first of these native defects costs nothing, and says nothing of whether a dopant dissolves or is shallow.", "The remaining notes are on the crystal's structure and ground state.", "A real form can lie above another if it is made at high pressure or temperature. DFT can also misrank two forms, as r²SCAN puts rutile above anatase, and hcp Co above bcc.", "The gap in r²SCAN is typically 20 to 30% too narrow, by our tests."], "caution": "Some of these results are doubtful; see the notes after them.", "structure": {"cell": {"a": 5.933, "b": 7.663, "c": 5.004}, "sites": [["Mg", "4a", 0, 0, 0], ["Se", "4c", 0.0224, 0.25, 0.4819], ["O", "4c", 0.0691, 0.25, 0.8208], ["O", "8d", 0.1825, 0.0787, 0.3619]], "relaxed_in": "r²SCAN", "starting_structure": "a calculated one from the Materials Project"}, "values": {"host_band_gap_eV": 5.61, "p_type_limit_above_valence_band_eV": 0.6, "n_type_limit_below_conduction_band_eV": 2.45, "growth_for_these_limits": "the best for each doping"}, "ground_state": {"method": "r²SCAN", "program": "our DFT code", "energy_above_hull_meV_per_atom": 37, "magnetic_order": "none"}, "notes_on_the_results": {"notes": ["Aligned by the mean electrostatic potential, HSE06's valence-band top lies 0.59 eV below r²SCAN's, and its conduction-band bottom 0.39 eV above r²SCAN's, whose gap is 4.63 eV with the supercell's settings. The chemical potentials are bounded by the crystal's competing phases, calculated in our DFT code with r²SCAN at 0 K, and by O₂ at 1000 K and 1 bar, with free energies from CODATA and the NIST-JANAF tables. Any lower form of its own formula is ignored.", "p-type limit: 0.60 eV, counted from the valence-band top into the gap. With the Fermi level there, the O vacancy (2+) costs nothing. This is in the growth that favours p-type doping most, with chemical potentials, counted from the elements at 0 K, of −4.85 eV for Mg, −0.62 eV for Se and −1.10 eV for O, in equilibrium with O₂ gas at 1000 K and 1 bar and solid MgO from the Materials Project.", "In that growth, with the Fermi level at the valence-band top, the formation energies, in the order in which the donors would pin it, are −1.20 eV for the O vacancy (2+), −0.49 eV for the SeO₃ vacancy (2+), 0.13 eV for the O vacancy (+, spin 1/2), 0.78 eV for Se on O (4+), 1.11 eV for Se on O (5+, spin 1/2), 1.46 eV for Se on O (6+), 1.02 eV for Mg on O (4+), 0.57 eV for Se on Mg (2+), 1.78 eV for interstitial Se (6+), 1.60 eV for interstitial Se (4+), 0.97 eV for interstitial Mg (2+), 1.56 eV for Se on O (3+, spin 1/2), 2.91 eV for interstitial Se (5+, spin 1/2), 2.18 eV for Mg on O (3+, spin 1/2), 1.67 eV for Se on O (2+), 2.69 eV for interstitial Se (3+, spin 1/2), 3.15 eV for Mg on O (2+), 2.58 eV for Se on Mg (+, spin 1/2), 2.82 eV for Se on O (+, spin 1/2), 6.70 eV for O on Mg (2+, spin 1), 3.47 eV for the SeO₃ vacancy (+, spin 1/2), 4.51 eV for interstitial Mg (+, spin 1/2), 5.56 eV for Mg on O (+, spin 1/2) and 5.94 eV for O on Mg (+, spin 1/2). Where a defect costs more at a greater charge, by these energies it never takes that charge with the Fermi level in the gap. Around the O vacancy (2+), its nearest Se (at first 1.73 Å away) moves about 0.7 Å outwards, and its nearest Mg (at first 2.09 Å away) moves about 0.3 Å outwards.", "n-type limit: 2.45 eV, counted from the conduction-band bottom into the gap. With the Fermi level there, the Mg vacancy (2−) costs nothing. This is in the growth that favours n-type doping most, with chemical potentials, counted from the elements at 0 K, of −4.53 eV for Mg, 0.00 eV for Se and −1.41 eV for O, in equilibrium with elemental Se and solid MgO from the Materials Project.", "In that growth, with the Fermi level at the conduction-band bottom, the formation energies, in the order in which the acceptors would pin it, are −4.90 eV for the Mg vacancy (2−), −3.46 eV for Mg on Se (2−), −6.27 eV for O on Mg (4−), −6.07 eV for the Se vacancy (4−), −3.59 eV for the Se vacancy (3−, spin 1/2), −6.33 eV for O on Se (6−), −3.09 eV for O on Mg (3−, spin 1/2), −4.03 eV for O on Se (4−), −1.80 eV for interstitial O (2−), −4.09 eV for O on Se (5−, spin 1/2), −1.76 eV for O on Se (3−, spin 1/2), −0.56 eV for the Mg vacancy (−, spin 1/2), −0.72 eV for O on Mg (2−), −1.19 eV for Se on O (4−), −0.13 eV for Se on O (3−, spin 1/2), 0.15 eV for Se on O (2−), 0.13 eV for Mg on Se (−, spin 1/2), 0.50 eV for O on Se (2−), 2.13 eV for Mg on O (5−, spin 1/2), 0.57 eV for interstitial O (−, spin 1/2), 2.35 eV for Mg on O (4−), 3.80 eV for Mg on O (3−, spin 1/2), 1.99 eV for O on Mg (−, spin 1/2), 2.04 eV for Se on O (−, spin 1/2), 4.58 eV for Mg on O (2−), 3.43 eV for O on Se (−, spin 1/2) and 6.65 eV for Mg on O (−, spin 1/2). For a lower form of Mg on O (2−), a lower form of Mg on O (4−) and a lower form of Mg on O (3−, spin 1/2) there is only a rough estimate from PBEsol, by which each would pin the Fermi level later. Around the Mg vacancy (2−), its 6 nearest O (at first 2.09 to 2.19 Å away) move about 0.2 Å outwards.", "HSE06 often falls short in a gap this wide. DD-RSH-CAM, a hybrid whose exact exchange follows the crystal's screening in r²SCAN, puts the band edges 7.1 eV apart, by our DFT code and without spin–orbit coupling. In oxides that is often 0.5 eV or more too wide. With its edges in place of HSE06's, the same defects would give a p-type limit of 1.50 eV and an n-type limit of 3.04 eV. In our tests on four oxides and nitrides, published n-type limits lay within about 0.2 eV of DD-RSH-CAM's, and three p-type ones between the two hybrids'.", "O on Mg (4+), O on Mg (3+), O on Se (2+), O on Se (+), Se on Mg (4+) and Se on Mg (3+) are left out, since each doesn't hold that charge here, and takes electrons from the valence band or from distant atoms. Whether a defect holds a charge was tested only in PBEsol or r²SCAN, so a state that is left out might be held with the Fermi level between r²SCAN's band edge and HSE06's. A hole or an electron in a wide orbital that is made of a band's own states is taken to move with that band's edge from r²SCAN to HSE06. The formation energies above include that change, which is 0.59 eV for interstitial Se (5+, spin 1/2) and 1.19 eV for O on Mg (2+, spin 1).", "The remaining notes are on the crystal's structure and ground state.", "The crystal lies 37 meV per atom above another structure of this formula, one built by analogy with a form of NiSeO₃, in space group C2/c."]}, "run_times": {"this_property": ["Our DFT code, r²SCAN single point (20 atoms, 54 k-points): 10 s on 4 vCPUs (AMD EPYC).", "Our DFT code, HSE06 single point with band energies (20 atoms, 24 k-points, bands at 2 k-points): 53 s on 16 vCPUs (AMD EPYC).", "Our DFT code, r²SCAN single point with band energies (20 atoms, 96 k-points, bands at 4 k-points): 14 s on 4 vCPUs (AMD EPYC).", "Our DFT code, r²SCAN DFPT Γ-point phonons, permittivity and Born charges with their ground state (20 atoms, 54 k-points, further k-points of its own for the field's response): 34 s on 16 vCPUs (AMD EPYC).", "pydefect, finite-size charge corrections, 163 runs: 2 to 3 s each on 4 vCPUs (AMD EPYC), summing to 5.7 min.", "Our DFT code, r²SCAN DFPT permittivity and Born charges with their ground state (20 atoms, 54 k-points, further k-points of its own for the field's response): 9 s on 16 vCPUs (AMD EPYC).", "Our DFT code, RPA@r²SCAN dielectric matrix at one q-point with its ground state (20 atoms, 2 k-points, 949 empty bands, 150 eV screening cutoff): 21 s on 16 vCPUs (AMD EPYC).", "Our DFT code, DD-RSH-CAM single point (20 atoms, 24 k-points): 40 s on 16 vCPUs (AMD EPYC).", "Our DFT code, DD-RSH-CAM's screened stand-in single point with band energies (20 atoms, 24 k-points, bands at 2 k-points): 55 s on 16 vCPUs (AMD EPYC).", "Its runs, timed or not, include those on the perfect crystal, and any on an element, but not those behind its hull of competing phases."]}}